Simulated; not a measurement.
{"formula": "Ca2Ni4RuGe3", "space_group": "P-4m2", "property": "electric field gradients and quadrupole couplings", "method": {"name": "r²SCAN", "program": "our DFT code", "known_error": "In our tests on 74 crystals, none a known magnet or with a U, 83 quadrupole couplings lay typically 10% from the measured ones, but small ones can be far off, and in four salts with nearly degenerate d orbitals Fe's Mössbauer splittings were mostly 1.6 to 3 times too large."}, "notes": ["The gradients are for atoms at rest. Vzz is the tensor's principal value of largest size. A coupling is the size of eQVzz/h, for the isotope's tabulated quadrupole moment Q (Stone, IAEA, INDC(NDS)-0833, 2021). A site's number counts its element's sites in the structure's order.", "The gradients are those of the magnetic state, whose order, uneven filling of the orbitals or slight distortion can give a site a gradient or an asymmetry that the structure's symmetry forbids. Where it makes a site's atoms differ, the largest is given. An NQR line leaves out the hyperfine field of that order, which would split it.", "The remaining notes are on the crystal's structure and ground state.", "r²SCAN can give a metal moments that are too large, or that the real one lacks, and can choose the wrong order."], "caution": "Some of these results are doubtful; see the notes after them.", "values": {"sites": {"Ca": {"Vzz_1e21_V_per_m2": -0.73, "asymmetry": 0.26, "Vzz_axis": "at right angles to c", "isotope": "43Ca", "quadrupole_coupling_size_MHz": 0.723, "highest_NQR_line_MHz": 0.154}, "Ni1": {"Vzz_1e21_V_per_m2": 0.23, "asymmetry": 0.0, "isotope": "61Ni", "quadrupole_coupling_size_MHz": 0.908, "highest_NQR_line_MHz": 0.454}, "Ni2": {"Vzz_1e21_V_per_m2": 0.22, "asymmetry": 0.0, "isotope": "61Ni", "quadrupole_coupling_size_MHz": 0.871, "highest_NQR_line_MHz": 0.435}, "Ni3": {"Vzz_1e21_V_per_m2": -1.9, "asymmetry": 0.9, "isotope": "61Ni", "quadrupole_coupling_size_MHz": 7.43, "highest_NQR_line_MHz": 4.19}, "Ru": {"Vzz_1e21_V_per_m2": -2.1, "asymmetry": 0.0, "isotope": "101Ru", "quadrupole_coupling_size_MHz": 23.4, "highest_NQR_line_MHz": 7.02}, "Ge1": {"Vzz_1e21_V_per_m2": -0.73, "asymmetry": 0.0, "isotope": "73Ge", "quadrupole_coupling_size_MHz": 3.46, "highest_NQR_line_MHz": 0.577}, "Ge2": {"Vzz_1e21_V_per_m2": -1.22, "asymmetry": 0.62, "isotope": "73Ge", "quadrupole_coupling_size_MHz": 5.77, "highest_NQR_line_MHz": 0.932}}}, "structure": {"cell": {"a": 4.011, "c": 9.92}, "sites": [["Ca", "2g", 0, 0.5, 0.2481], ["Ni", "1a", 0, 0, 0], ["Ni", "1b", 0.5, 0.5, 0], ["Ni", "2g", 0, 0.5, 0.6335], ["Ru", "1c", 0.5, 0.5, 0.5], ["Ge", "1d", 0, 0, 0.5], ["Ge", "2g", 0, 0.5, 0.8727]], "relaxed_in": "r²SCAN", "starting_structure": "a calculated one from the Alexandria database"}, "ground_state": {"method": "r²SCAN", "program": "our DFT code", "energy_above_hull_meV_per_atom": 74, "magnetic_order": "antiferromagnetic"}, "notes_on_the_results": {"notes": ["The gradient at Ni1, Ni2 and Ni3 is less sure than the known error says. In our repeats of gradients over 0.3 × 10²¹ V/m² that passed our other checks, our DFT code's and VASP's sizes differed by over a quarter at 17 of 48 sites of Ni and 12 of 44 of Ir, against 4% of all others.", "At Ni1, Ni2, Ni3, Ru, Ge1 and Ge2, a coarser mesh of k-points may change the gradient by up to a quarter, or by 0.04 × 10²¹ V/m² where it is small.", "Where the asymmetry is near 1, Vzz's sign and axis say little.", "The remaining notes are on the crystal's structure and ground state.", "The ground state leaves out spin–orbit coupling, which is strong on Ru, and can change or remove the moments, and with them the order and any gap."]}, "run_times": {"this_property": ["Our DFT code, r²SCAN single point with electric field gradients, 2 runs (20 atoms, spin-polarised): 89 s (288 k-points) and 1.7 min (576 k-points) on 16 vCPUs (AMD EPYC)."]}}